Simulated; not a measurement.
{"formula": "CuInTeS", "space_group": "R3m", "property": "Seebeck coefficient against doping and temperature", "of": {"carriers": "holes"}, "method": {"name": "Boltzmann equation at a constant relaxation time, on HSE06's bands with spin–orbit coupling, as our own script fitted them to its levels and r²SCAN's", "program": "The DFT code and BoltzTraP2 26.3.1", "known_error": "In our tests on five undoped semimetals at 300 K, it had the wrong sign in two, and missed the measured coefficients by 8 to 79 μV/K, while it gave another, Fe₂VAl, a false gap of about 1 eV. In later tests with the DFT code on ScAs and WSi₂, whose bands overlap by over 1 eV, it had the right signs, and missed their small coefficients by up to 7 μV/K. Our only test on a doped crystal whose bands overlap by over 0.1 eV in r²SCAN was Cu₃SbSe₄, which is really a semiconductor, and there it missed measured coefficients by up to 370 μV/K."}, "notes": ["BoltzTraP2 interpolated the bands from 694 k-points that symmetry leaves distinct, and misses further points near the edges by about 4 meV.", "Each mass is that of one parabolic band with as many holes and the same conductivity or Seebeck coefficient. Those are of the holes alone, and count the undoped crystal's own among them.", "The values without an axis are for grains of all orientations side by side.", "While one sign of carrier conducts, the coefficient depends on how the relaxation time changes with energy, and not on its length. The second set of values has scattering in proportion to the density of states, which in doped crystals missed measurements by more, nearly always falling short, and sometimes had the wrong sign. Among undoped semimetals it had the measured sign in CoSi, NbP, NbAs, TaAs and ScAs, but on r²SCAN's bands not in Fe₂VAl.", "Doping only moves the Fermi level in the static crystal's bands, which is crude at 10²¹ per cm³. Phonon drag and polarons are left out, and whether the crystal can be so doped or so heated isn't calculated.", "The remaining notes are on the crystal's structure and ground state.", "r²SCAN+rVV10 puts Cu's and Ag's filled d levels too high, so such a compound's gap is typically 0.6 to 1.1 eV too narrow, and can close."], "caution": "Some of these results are doubtful; see the notes after them.", "structure": {"cell": {"a": 4.188, "c": 20.178}, "sites": [["Cu", "3a", 0, 0, 0], ["In", "3a", 0, 0, 0.4963], ["Te", "3a", 0, 0, 0.6319], ["S", "3a", 0, 0, 0.114]], "relaxed_in": "r²SCAN+rVV10", "starting_structure": "a calculated one from the Alexandria database"}, "values": {"net_doping_per_cm3": [1e+18, 1e+19, 1e+20, 1e+21], "seebeck_coefficient_microvolt_per_K": {"300 K": [-23, -24, -25, 27], "600 K": [-30, -30, -27, 39], "900 K": [-31, -30, -25, 43]}, "seebeck_coefficient_with_scattering_by_density_of_states_microvolt_per_K": {"300 K": [-28, -29, -31, 14], "600 K": [-26, -26, -24, 24], "900 K": [-22, -22, -19, 24]}, "seebeck_coefficient_by_axis_microvolt_per_K": {"a": {"300 K": [-20, -20, -21, 30], "600 K": [-22, -22, -19, 45], "900 K": [-17, -17, -11, 52]}, "c": {"300 K": [-36, -36, -39, 7], "600 K": [-63, -63, -63, -8], "900 K": [-83, -83, -83, -30]}}, "conductivity_over_relaxation_time_1e18_per_ohm_m_s": {"300 K": [38, 38, 36, 40], "600 K": [39, 39, 38, 41], "900 K": [42, 42, 41, 45]}, "conductivity_over_relaxation_time_by_axis_1e18_per_ohm_m_s": {"a": {"300 K": [46, 46, 43, 53], "600 K": [47, 47, 46, 55], "900 K": [51, 51, 50, 59]}, "c": {"300 K": [23, 23, 21, 13], "600 K": [24, 24, 22, 13], "900 K": [26, 26, 24, 15]}}, "undoped_seebeck_coefficient_microvolt_per_K": {"300 K": -23, "600 K": -30, "900 K": -31}, "undoped_seebeck_coefficient_with_scattering_by_density_of_states_microvolt_per_K": {"300 K": -28, "600 K": -26, "900 K": -22}, "undoped_seebeck_coefficient_by_axis_microvolt_per_K": {"a": {"300 K": -20, "600 K": -22, "900 K": -17}, "c": {"300 K": -36, "600 K": -63, "900 K": -83}}, "undoped_conductivity_over_relaxation_time_1e18_per_ohm_m_s": {"300 K": 38, "600 K": 39, "900 K": 42}, "undoped_conductivity_over_relaxation_time_by_axis_1e18_per_ohm_m_s": {"a": {"300 K": 46, "600 K": 47, "900 K": 51}, "c": {"300 K": 23, "600 K": 24, "900 K": 26}}, "undoped_carriers_of_each_sign_per_cm3": {"300 K": 2.4e+20, "600 K": 2.8e+20, "900 K": 3.5e+20}, "fermi_level_below_the_valence_band_top_eV": {"300 K": [0.17, 0.17, 0.19, 0.37], "600 K": [0.17, 0.17, 0.19, 0.37], "900 K": [0.17, 0.17, 0.19, 0.37]}, "conductivity_mass_in_electron_masses": {"300 K": [0.53, 0.53, 0.56, 0.71], "600 K": [0.58, 0.58, 0.6, 0.73], "900 K": [0.63, 0.63, 0.64, 0.74]}, "seebeck_mass_in_electron_masses": {"300 K": [0.67, 0.67, 0.7, 0.98], "600 K": [0.78, 0.78, 0.8, 0.96], "900 K": [0.85, 0.85, 0.86, 0.97]}, "highest_power_factor_over_relaxation_time_1e10_W_per_m_K2_s": {"300 K": 3.0, "600 K": 6.3, "900 K": 8.2}, "doping_at_that_power_factor_per_cm3": {"300 K": 1e+21, "600 K": 1e+21, "900 K": 1e+21}, "seebeck_coefficient_at_that_power_factor_microvolt_per_K": {"300 K": 27, "600 K": 39, "900 K": 43}, "overlap_of_these_bands_eV": 0.29}, "ground_state": {"method": "r²SCAN+rVV10", "program": "dft", "energy_above_hull_meV_per_atom": 102, "magnetic_order": "none"}, "notes_on_the_results": {"notes": ["The bands are r²SCAN's, corrected by a fit to HSE06's own levels at 78 k-points. Near the edges the fit misses a point that is left out of it by about 12 meV, on average.", "The bands have an overlap of 0.29 eV, against an overlap of 0.30 eV in r²SCAN with spin–orbit coupling. A narrow gap or an overlap can change much with the method, and these results with it.", "Within 0.3 eV of their top, the valence bands have maxima at the zone-boundary point k = (0, 0, 1.5) (one valley) and at Γ (one valley, 0.17 eV lower). Here k is in the reciprocal axes of the conventional cell. Valleys with a barrier of under 15 meV between them count as one.", "If the real crystal has a gap, even HSE06 may leave it too narrow or closed, since the structure was relaxed without one, which can move the bonds that set it.", "The undoped crystal's own electrons and holes change the coefficient by 10 μV/K or more up to 10²⁰ per cm³ at 300 K, up to 10²¹ at 600 K and up to 10²¹ at 900 K, and the second set's often at heavier doping and lower temperature too. Those values, of which some even have their sign reversed, hang on the overlap, and on giving electrons and holes the same relaxation time.", "The undoped values hang on the overlap, and the coefficient above all on the assumption that electrons and holes have the same relaxation time.", "The highest power factor is sought among the dopings of 10¹⁷ to 10²¹ per cm³ that give the coefficient the carriers' own sign, and leave the Fermi level within 0.5 eV of the overlap. At 300, 600 and 900 K it is still rising at one of those limits. At 300, 600 and 900 K its coefficient is under 100 μV/K in size, so the carriers' own conduction of heat would leave a poor thermoelectric."]}, "run_times": {"this_property": ["r²SCAN single point, 2 runs (4 atoms): 5 s (108 k-points) and 30 s (2,048 k-points) on 4 vCPUs (Intel Xeon).", "r²SCAN single point with band energies, 3 runs (4 atoms, 500 k-points): from 12 s (bands at 31 k-points) to 25 s (bands at 38 k-points) on 4 vCPUs (Intel Xeon), summing to 57 s.", "r²SCAN single point with band energies (4 atoms, 500 k-points, bands at 740 k-points): 21 s on 16 vCPUs (Intel Xeon).", "r²SCAN+SOC single point with band energies, 8 runs (4 atoms, 500 k-points): from 8 s to 47 s (both of those: bands at 131 k-points) on 16 vCPUs, summing to 3.7 min.", "r²SCAN+SOC single point with band energies (4 atoms, 500 k-points, bands at 10 k-points): 32 s on 4 vCPUs (Intel Xeon).", "Gaussian-process model of a hybrid's correction to the bands, 4 runs: 2 to 3 s each on 4 vCPUs (AMD EPYC), summing to 11 s.", "HSE06+SOC single point with band energies, 3 runs (4 atoms, 64 k-points, light settings): from 52 s (bands at 28 k-points) to 2.1 min (bands at 20 k-points) on 16 vCPUs, summing to 4.5 min.", "BoltzTraP2, band interpolation and Boltzmann transport (4 atoms, 6 bands, 694 irreducible k-points): 41 s on 4 vCPUs (AMD EPYC).", "BoltzTraP2, band interpolation and search for valleys (4 atoms, 6 bands, 694 irreducible k-points): 38 s on 4 vCPUs (AMD EPYC).", "Together these used 2.5 vCPU-hours."]}}